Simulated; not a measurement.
{"formula": "W2SeS3", "space_group": "P-6m2", "property": "spin–orbit splittings at the band edges", "method": {"name": "r²SCAN with spin–orbit coupling", "program": "dft", "known_error": "In our tests on 11 semiconductors with no atom heavier than tellurium, r²SCAN's split-off energies were typically 5% under the measured ones (in Carrier and Wei, arXiv:cond-mat/0403409), while its gaps are usually too narrow, and its spin splittings have had only one test against measurement (Sakano et al., arXiv:1205.3005)."}, "notes": ["The bands, and so the gap, were made self-consistent with spin–orbit coupling, with no atom moved.", "The remaining notes are on the crystal's structure and ground state.", "With spin–orbit coupling a gap in r²SCAN+rVV10 is usually too narrow, so it needn't be nearer the real one than the gap without."], "caution": "The crystal's structure or ground state is in some doubt; see the notes after the results.", "values": {"r²SCAN_gap_without_the_coupling_eV": 1.07, "r²SCAN_gap_with_the_coupling_eV": 0.88, "valence_top_at": "K", "conduction_bottom_at": "K", "valence_spin_splitting_meV": 420, "conduction_spin_splitting_meV": 3}, "structure": {"cell": {"a": 3.2, "c": 25.322}, "sites": [["W", "1a", 0, 0, 0], ["W", "1b", 0, 0, 0.5], ["W", "2h", "1/3", "2/3", 0.2457], ["Se", "2h", "1/3", "2/3", 0.4328], ["S", "2g", 0, 0, 0.1844], ["S", "2g", 0, 0, 0.307], ["S", "2h", "1/3", "2/3", 0.0613]], "relaxed_in": "r²SCAN+rVV10", "starting_structure": "a calculated one from the Alexandria database"}, "ground_state": {"method": "r²SCAN+rVV10", "program": "dft", "energy_above_hull_meV_per_atom": 10, "magnetic_order": "none"}, "notes_on_the_results": {"notes": ["Without the coupling, the conduction edge at K has three levels within 1.4 meV. With it, the second pair of levels there lies 3.7 meV higher than the first, and the third 28 meV higher. The closest fit to one threefold level has a split-off energy of 21 meV. That doesn't count as a value, since the fit misses one of the levels by 6.1 meV.", "Without the coupling, the valence edge isn't a threefold level that lies clear of the other bands, so it gets no split-off energy.", "Spins at the valence edge: the band's two branches lie 417 meV apart, with their spins along [0 0 1]. The edge is a valley away from the k-points at which time reversal makes them meet, so it has no linear coefficient.", "Spins at the conduction edge: the band's two branches lie 3.2 meV apart. The edge is a valley away from the k-points at which time reversal makes them meet, so it has no linear coefficient.", "The remaining notes are on the crystal's structure and ground state.", "The crystal's relaxation began in space group P3m1 with 12 atoms in the primitive cell, and ended within 0.03 Å of the higher symmetry of space group P-6m2.", "At its size, the gap in r²SCAN+rVV10 is typically 20 to 40% too narrow, by our tests, and can be under half the real one."]}, "run_times": {"this_property": ["r²SCAN single point, 2 runs (12 atoms): 8 s (49 k-points) and 22 s (288 k-points) on 4 vCPUs (AMD EPYC).", "r²SCAN single point with band energies, 2 runs (12 atoms, 49 k-points): 9 s (bands at 6 k-points) and 18 s (bands at 53 k-points) on 4 vCPUs (AMD EPYC).", "r²SCAN+SOC single point with band energies (12 atoms, 49 k-points, with a search for the band edges over many further k-points): 27 s on 16 vCPUs (AMD EPYC).", "Together these used 11 vCPU-minutes."]}}